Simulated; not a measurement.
{"formula": "LuC2", "space_group": "I4/mmm", "property": "relaxed structure and ground state", "method": {"name": "rev-vdW-DF2", "program": "VASP 6.6.1", "in_general": "The crystal is relaxed with density functional theory in VASP, a plane-wave PAW code, using rev-vdW-DF2, a nonlocal van der Waals functional, with spin. DFT starts from a learned potential's guess (PET-MAD or PET-OMat) where that lies near the starting structure, and from the starting structure too where the guess goes far. A few collinear magnetic orders are tried wherever a moment survives, and the relaxation keeps the starting symmetry unless such an order lowers it. All this is at 0 K, for perfectly ordered crystals, without zero-point energy, spin–orbit coupling or a Hubbard U. VASP gives the energies, forces and stresses, and our own optimiser moves the atoms and the cell, with the stress corrected for the finite cutoff."}, "structure": {"cell": {"a": 3.546, "c": 6.03}, "sites": [["Lu", "2a", 0, 0, 0], ["C", "4e", 0, 0, 0.3917]], "relaxed_in": "rev-vdW-DF2", "starting_structure": "a calculated one from the Materials Project", "before_relaxation": {"space_group": "I4/mmm", "cell": {"a": 3.566, "c": 6.058}, "sites": [["Lu", "2a", 0, 0, 0], ["C", "4e", 0, 0, 0.3921]]}}, "values": {"volume_Å3_per_atom": 12.63, "density_g_per_cm3": 8.72, "formation_energy_eV_per_atom": -0.239, "band_gap_eV": 0.0, "magnetic_order": "none"}, "notes_on_the_results": {"notes": ["Relaxed LuC₂: space group I4/mmm, 3 atoms in the primitive cell, 12.63 Å³ per atom, 8.72 g/cm³", "Neighbours: Lu has 10 C (2 at 2.36 and 8 at 2.59 Å) and 4 Lu at 3.55 Å. C has 1 C at 1.31 Å and 5 Lu (1 at 2.36 and 4 at 2.59 Å).", "Formation energy: −0.239 eV per atom, from hcp Lu (space group P6_3/mmc) and graphite (space group P6_3/mmc).", "Magnetism: no moments. No lower state came from starting with parallel spins.", "Band gap (rev-vdW-DF2): none, so it is a metal. The density of states at the Fermi level, averaged over about 0.1 eV, is 0.24 per eV per atom."]}, "run_times": {"this_calculation": ["VASP, rev-vdW-DF2 single point, 3 runs (3 atoms, light settings): from 17 s (600 k-points) to 27 s (600 k-points, spin-polarised) on 16 vCPUs, summing to 69 s.", "The learned potential PET-OMat, finite-difference Hessian to precondition DFT's relaxation, 2 runs (3 atoms): 10 to 16 s each on 4 vCPUs (AMD EPYC).", "VASP, rev-vdW-DF2 relaxation, 2 runs (3 atoms): 49 s (576 k-points, 3 steps) and 2.0 min (15×15×15 k-mesh, 4 steps) on 16 vCPUs.", "VASP, rev-vdW-DF2 single point with band energies (3 atoms, 1,152 k-points, bands at 307 k-points): 41 s on 16 vCPUs (AMD EPYC).", "Together these used 76 vCPU-minutes."]}}